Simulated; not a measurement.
{"formula": "BaPdPtAl", "space_group": "R3m", "property": "electric field gradients and quadrupole couplings", "method": {"name": "r²SCAN", "program": "our DFT code", "known_error": "These runs use's own PAW data, which differ from the ground state's."}, "notes": ["The gradients are for atoms at rest. Vzz is the tensor's principal value of largest size. A coupling is the size of eQVzz/h, for the isotope's tabulated quadrupole moment Q (Stone, IAEA, INDC(NDS)-0833, 2021).", "Spin–orbit coupling is left out, which can move the gradients at and beside Pt. In our tests it moved some heavy elements' by next to nothing, and Bi's in Bi₂Se₃ by over half.", "We haven't compared a gradient at Pt with measurement, so the known error doesn't cover it."], "caution": "Some of these results are doubtful; see the notes after them.", "structure": {"cell": {"a": 4.36, "c": 17.188}, "sites": [["Ba", "3a", 0, 0, 0], ["Pd", "3a", 0, 0, 0.1989], ["Pt", "3a", 0, 0, 0.8001], ["Al", "3a", 0, 0, 0.4943]], "relaxed_in": "r²SCAN", "starting_structure": "a calculated one from the Alexandria database"}, "values": {"sites": {"Ba": {"Vzz_1e21_V_per_m2": -16.4, "asymmetry": 0.0, "isotope": "137Ba", "quadrupole_coupling_size_MHz": 93.5, "highest_NQR_line_MHz": 46.7}, "Pd": {"Vzz_1e21_V_per_m2": 6.74, "asymmetry": 0.0, "isotope": "105Pd", "quadrupole_coupling_size_MHz": 108, "highest_NQR_line_MHz": 32.3}, "Pt": {"Vzz_1e21_V_per_m2": 18.1, "asymmetry": 0.0, "Vzz_axis": "along c"}, "Al": {"Vzz_1e21_V_per_m2": 3.54, "asymmetry": 0.0, "isotope": "27Al", "quadrupole_coupling_size_MHz": 12.6, "highest_NQR_line_MHz": 3.77}}}, "ground_state": {"method": "r²SCAN", "program": "our DFT code", "energy_above_hull_meV_per_atom": 36, "magnetic_order": "none"}, "notes_on_the_results": {"notes": ["By Löwdin's projections in our DFT code, Pt's d orbitals hold 9.13 electrons, and dxy + dx²−y² − (dxz + dyz)/2 − dz² is −0.11, with z along the axis of Vzz. These counts move charge from anions to cations, so they compare only between sites with like neighbours, and to about 0.03 electron. A positive imbalance makes Vzz more positive, but uneven p orbitals, which aren't counted, often outweigh it.", "The gradient at Pd and Pt is what is left of large parts that cancel. In our repeats of gradients over 0.3 × 10²¹ V/m² that passed our other checks, our DFT code's and VASP's sizes differed by over a quarter at 3 of 36 sites of Pd.", "At Ba, Pd and Al, a coarser mesh of k-points may change the gradient by up to a quarter, or by 0.04 × 10²¹ V/m² where it is small."]}, "run_times": {"this_property": ["Our DFT code, r²SCAN single point with electric field gradients (4 atoms, 12,800 k-points): 3.9 min on 4 vCPUs (Intel Xeon).", "Our DFT code, r²SCAN single point with electric field gradients on a coarser k-mesh as a check (4 atoms, 5,324 k-points): 41 s on 4 vCPUs (Intel Xeon).", "Our DFT code, r²SCAN single point (4 atoms, 2,560 k-points): 32 s on 4 vCPUs (AMD EPYC).", "Together these used 20 vCPU-minutes."]}}